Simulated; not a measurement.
{"formula": "K4SnSb2F14", "space_group": "P-1", "property": "large polarons", "method": {"name": "r²SCAN, by Fröhlich's model and Feynman's solution of it, from the band masses, the Born charges and the vibrations at Γ", "program": "dft", "known_error": "In our tests on six simple semiconductors and halides, the electrons' coupling lay within 20% of the value that follows from measurements in five (listed by Devreese, arXiv:cond-mat/0004497) and was half of it in CuCl (whose measured phonon we took from memory), and holes, edges of d or f bands and compounds of Pb, Bi or Po weren't tested."}, "notes": ["Spin–orbit coupling is left out. Where an edge is made of the levels of Sn or Sb, other than s levels, it can change that carrier's mass severalfold, and the other values change with the mass.", "Masses are in electron masses, at the polar phonons' energy from each band edge, and α is the Fröhlich coupling. The model leaves out short-range forces, which can trap a carrier whatever its α.", "Here k is in the reciprocal vectors of the cell that is given.", "The remaining notes are on the crystal's structure and ground state.", "The gap of a halide in r²SCAN is typically 25 to 35% too narrow, by our tests."], "structure": {"cell": {"a": 6.728, "b": 7.431, "c": 7.586, "alpha": 92.57, "beta": 91.72, "gamma": 115.79}, "sites": [["K", "2i", 0.1481, 0.2665, 0.5855], ["K", "2i", 0.2844, 0.5519, 0.1434], ["Sn", "1a", 0, 0, 0], ["Sb", "2i", 0.3965, 0.8136, 0.6892], ["F", "2i", 0.061, 0.7697, 0.0546], ["F", "2i", 0.0803, 0.623, 0.6716], ["F", "2i", 0.1481, 0.1381, 0.2293], ["F", "2i", 0.2772, 0.9377, 0.4948], ["F", "2i", 0.2803, 0.1272, 0.8801], ["F", "2i", 0.4027, 0.5719, 0.8134], ["F", "2i", 0.4304, 0.662, 0.484]], "relaxed_in": "r²SCAN", "starting_structure": "a measured one from the Crystallography Open Database"}, "values": {"electron_frohlich_coupling": 8.95, "electron_polaron_binding_meV": null, "electron_polaron_mass_m_e": null, "hole_frohlich_coupling": 22.6, "hole_polaron_binding_meV": null, "hole_polaron_mass_m_e": null, "mean_longitudinal_polar_phonon_meV": 35}, "ground_state": {"method": "r²SCAN", "program": "dft", "energy_above_hull_meV_per_atom": 0, "magnetic_order": "none"}, "notes_on_the_results": {"notes": ["ε∞ is 2.24 and ε₀ is 7.49, and 1/ε∞ − 1/ε₀, as a mean over directions, is 0.312. The longitudinal polar modes that screen most lie between 16 and 71 meV. One mean stands for them only roughly.", "Electrons, at the zone-boundary point k = (0.5, −0.5, 0): the conductivity mass is 1.6, and α uses ⟨√m⟩² = 1.9. Summed over the polar modes, α is 8.95, and with a mean phonon of 35 meV the length √(ħ/2mω) is 7.5 Å. The polaron is bound by 403 meV, and its mass is 200. With the band's anisotropy, the coupling adds to the polaron's mass, to first order, as α = 11.92 would in a round band. By direction and band, the masses run from about 0.88 to 25 or more, so one mass stands for them only roughly. The polaron's binding and mass count as no value, since so strongly coupled a carrier may well trap itself and hop, which a large polaron's model doesn't describe.", "Holes, at the zone-boundary point k = (0.5, −0.5, 0): the conductivity mass is 14, and α uses ⟨√m⟩² = 12. Summed over the polar modes, α is 22.62, and with a mean phonon of 35 meV the length √(ħ/2mω) is 3.0 Å. The polaron is bound by 1990 meV, and its mass is 74000. With the band's anisotropy, the coupling adds to the polaron's mass, to first order, as α = 25.11 would in a round band. By direction and band, the masses run from about 7.1 to 38 or more, so one mass stands for them only roughly. The polaron's binding and mass count as no value, since so strongly coupled a carrier may well trap itself and hop, which a large polaron's model doesn't describe. Many carriers would lie further from the edge than the band was followed, so the conductivity mass and the polaron's mass are rough.", "Each band within 0.12 eV of an edge is calculated out to 0.4 Å⁻¹ from it, and interpolated smoothly between the calculated directions. The conductivity mass is from the carriers' mean squared speed in those bands, by Boltzmann's weights. Their kT is set to two fifths of the phonons' energy, so that a parabolic band's current would be carried at that energy.", "For the coupling and the range of masses, a band is taken as a parabola in each direction, which understates α and the polaron's mass where it flattens further out. Where it doesn't reach the phonons' energy, the parabola is fitted where it comes nearest to that, and is rough. In the coupling, a split-off band counts by its Boltzmann factor at 300 K, or is left out if it's over 0.04 eV away and flat in some direction. A polaron's mass is the conductivity mass times the factor that Feynman's whole solution gives for the ellipsoid that best fits its band."]}, "run_times": {"this_property": ["r²SCAN DFPT Γ-point phonons, permittivity and Born charges with their ground state (21 atoms, 36 k-points, further k-points of its own for the field's response): 71 s on 16 vCPUs (Intel Xeon).", "r²SCAN single point with band energies (21 atoms, 36 k-points, bands at 189 k-points): 38 s on 16 vCPUs (Intel Xeon).", "Together these used 29 vCPU-minutes."]}}